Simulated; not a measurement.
{"formula": "MoRu3", "space_group": "Pmmn", "property": "relaxed structure and formation energy", "method": {"name": "r²SCAN", "program": "dft", "known_error": "On alloys and other crystals with few anions or none in our tests, it missed measured formation enthalpies by 0.05 eV per atom and volumes by 1.5% on average. Its competing phases and elements may have used one too. Put on one zero, their energies agreed within 0.13 meV per atom in nine of ten, but about one magnetic run in fifty ended in another state."}, "notes": ["A learned potential took the relaxation's first steps, and DFT finished it. No distortion of lower symmetry was looked for, except any that an order of spins or orbitals brings, so the crystal may be unstable against one.", "The hull is built from a list of measured and predicted phases of these elements, in the same method. Most of those were relaxed by a learned potential and then loosely by DFT, which in a few left the potential's cell as it was.", "In our tests the cohesive energies of 22 transition metals missed by 0.4 eV per atom on average, and a compound carries its elements' errors in proportion.", "The states at the Fermi level are averaged over about 0.1 eV.", "A label such as Ru1 counts that element's sites, in the structure's order.", "The formation energy is relative to bcc Mo and hcp Ru."], "caution": "Some of these results are doubtful; see the notes after them.", "values": {"formation_energy_eV_per_atom": -0.036, "energy_above_hull_meV_per_atom": 15, "cohesive_energy_eV_per_atom": 6.17, "band_gap_eV": 0.0, "states_at_fermi_level_per_eV_per_atom": 0.98, "unenhanced_sommerfeld_coefficient_mJ_per_K2_per_mol_of_atoms": 2.31, "density_g_per_cm3": 11.85, "volume_Å3_per_atom": 13.98, "magnetic_order": "none", "dimensions_of_bonding": 3, "is_polar": false, "nearest_neighbours_Å": {"Mo–Ru": 2.67, "Ru–Ru": 2.67}, "neighbours": {"Mo": "12 Ru at 2.67 to 2.75 Å [anticuboctahedron]", "Ru1": "4 Mo (2 at 2.67 and 2 at 2.73 Å) and 8 Ru (4 at 2.68, 2 at 2.72 and 2 at 2.74 Å) [anticuboctahedron]", "Ru2": "8 Ru at 2.67 to 2.74 Å and 4 Mo (2 at 2.68, 1 at 2.72 and 1 at 2.75 Å) [anticuboctahedron]"}, "shortest_distances_of_other_pairs_Å": {"Mo–Mo": 3.81}, "lowest_mixture_of_other_formulas": [{"formula": "MoRu7", "space_group": "P-3m1", "share_of_atoms": 0.857, "formation_energy_eV_per_atom": -0.035, "structure_is_from": "our own calculations"}, {"formula": "Mo", "share_of_atoms": 0.143}], "energy_above_that_mixture_meV_per_atom": -5}, "structure": {"origin_choice": 2, "cell": {"a": 4.322, "b": 5.464, "c": 4.737}, "sites": [["Mo", "2a", 0.25, 0.25, 0.1625], ["Ru", "2b", 0.25, 0.75, 0.1688], ["Ru", "4e", 0.25, 0.5008, 0.666]], "relaxed_in": "r²SCAN", "before_relaxation": {"source": "a calculated one from the Alexandria database", "space_group": "Pmmn", "origin_choice": 2, "cell": {"a": 4.362, "b": 5.503, "c": 4.779}, "sites": [["Mo", "2a", 0.25, 0.25, 0.164], ["Ru", "2b", 0.25, 0.75, 0.1687], ["Ru", "4e", 0.25, 0.5005, 0.6659]]}}, "notes_on_the_results": {"notes": ["The crystal lies 15 meV per atom above another structure of this formula, one from the Materials Project in space group P6_3/mmc. That structure has a formation energy of −0.050 eV per atom and 14.0 Å³ per atom, and is listed with 8 atoms in its primitive cell. On its own mesh of k-points, that structure's gap is zero in r²SCAN.", "No lower state came from starting with parallel or opposed spins."]}, "run_times": {"relaxation_and_ground_state": ["The learned potential PET-MAD, first guess at the structure, which DFT may not use (8 atoms): 20 s on 4 vCPUs (AMD EPYC).", "r²SCAN single point, 17 runs (8 atoms): from 7 s (300 k-points, light settings) to 24 s (300 k-points, spin-polarised, light settings) on 4 vCPUs (AMD EPYC), summing to 4.5 min.", "r²SCAN single point, 2 runs (16 atoms, 150 k-points, spin-polarised, light settings): 6 to 10 s each on 16 vCPUs (AMD EPYC).", "r²SCAN relaxation, 2 runs (8 atoms): 6 s (350 k-points, 6 steps) and 8 s (784 k-points, 4 steps) on 16 vCPUs (AMD EPYC).", "r²SCAN single point with band energies (8 atoms, 420 k-points, bands at 320 k-points): 10 s on 16 vCPUs (AMD EPYC).", "Together these used 30 vCPU-minutes."]}}